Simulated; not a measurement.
{"formula": "La6Co13Sn", "space_group": "I4/mcm", "property": "relaxed structure and formation energy", "method": {"name": "r²SCAN", "program": "dft", "known_error": "On magnetic metals in our tests, it missed measured formation enthalpies by 0.08 eV per atom and volumes by 2% on average. Its competing phases and elements may have used any of our builds. Put on one zero, their energies agreed within 0.13 meV per atom in nine of ten, but about one magnetic run in fifty ended in another state."}, "notes": ["A learned potential took the relaxation's first steps, and DFT finished it. No distortion of lower symmetry was looked for, except any that an order of spins or orbitals brings, so the crystal may be unstable against one.", "The values with spin–orbit coupling rest on a further run, with no atom moved and the spins started along c. All the others leave it out.", "The hull is built from a list of measured and predicted phases of these elements, in the same method. Most of those were relaxed by a learned potential and then loosely by DFT, which in a few left the potential's cell as it was.", "In our tests the cohesive energies of 22 transition metals missed by 0.4 eV per atom on average, and a compound carries its elements' errors in proportion.", "The states at the Fermi level are averaged over about 0.1 eV.", "A label such as La1 counts that element's sites, in the structure's order.", "The formation energy is relative to double hcp La, ferromagnetic fcc Co (lower in r²SCAN than its usual form) and grey Sn.", "Our list of phases has no other structure of this formula, so none was compared.", "r²SCAN puts the magnetic metals Cr, Fe and Co too low in energy beside many of their compounds, so one that has been made can seem unstable, most of all where that element is among its competing phases. In our tests, the formation energies of CoSb, Co₂P, Zr₂Co, HfCo₂, FeGe, FeSi and Cr₃Si lay about 0.1 to 0.2 eV per atom above measured ones, but those of Pt's alloys with Cr or Fe (CrPt₃, FePt, FePt₃ and Fe₃Pt) lay about as far below. r²SCAN puts grey tin, the reference for Sn, about 0.1 eV per atom too far below white tin, the metal (against the real difference in Mehl et al., arXiv:2010.07168). So a metal's formation energy can be about 0.1 eV too high for each Sn atom, as our fit to measured intermetallics also finds, with a wide scatter. That changes its energy above the hull only where elemental Sn is a competing phase.", "r²SCAN can give a metal moments that are too large, or that the real one lacks, and can choose the wrong order."], "values": {"formation_energy_eV_per_atom": -0.133, "energy_above_hull_meV_per_atom": 11, "cohesive_energy_eV_per_atom": 4.55, "band_gap_eV": 0.0, "states_at_fermi_level_per_eV_per_atom": 0.62, "unenhanced_sommerfeld_coefficient_mJ_per_K2_per_mol_of_atoms": 1.46, "density_g_per_cm3": 7.49, "volume_Å3_per_atom": 19.04, "magnetic_order": "ferromagnetic", "kind_of_order_is_decided_in_this_method": true, "net_moment_μB_per_formula_unit": 20.84, "formation_energy_with_spin_orbit_eV_per_atom": -0.135, "band_gap_with_spin_orbit_eV": 0.0, "states_at_fermi_level_with_spin_orbit_per_eV_per_atom": 0.63, "dimensions_of_bonding": 3, "is_polar": false, "nearest_neighbours_Å": {"Co–Co": 2.36, "La–Co": 3.04, "La–Sn": 3.4}, "neighbours": {"La1": "12 Co (4 at 3.04, 4 at 3.14 and 4 at 3.23 Å), 1 Sn at 3.55 Å and 4 La at 3.56 Å", "La2": "4 Co (1 at 3.11, 2 at 3.20 and 1 at 3.50 Å), 2 Sn at 3.40 Å and 4 La (1 at 3.53, 2 at 3.56 and 1 at 3.84 Å)", "Co1": "12 Co (4 at 2.36, 4 at 2.41 and 4 at 2.42 Å) [icosahedron]", "Co2": "10 Co at 2.36 to 2.54 Å and 2 La at 3.04 Å", "Co3": "7 Co at 2.42 to 2.54 Å and 5 La (2 at 3.20, 2 at 3.23 and 1 at 3.50 Å) [icosahedron]", "Co4": "9 Co at 2.41 to 2.64 Å and 3 La (1 at 3.11 and 2 at 3.14 Å) [icosahedron]", "Sn": "10 La (8 at 3.40 and 2 at 3.55 Å)"}, "lowest_mixture_of_other_formulas": [{"formula": "LaCo3", "space_group": "R-3m", "share_of_atoms": 0.66, "formation_energy_eV_per_atom": -0.036, "structure_is_from": "Alexandria"}, {"formula": "La5CoSn2", "space_group": "Pbam", "share_of_atoms": 0.2, "formation_energy_eV_per_atom": -0.593, "structure_is_by_analogy": true}, {"formula": "LaCo13", "space_group": "Fm-3c", "share_of_atoms": 0.14, "formation_energy_eV_per_atom": -0.012, "structure_is_from": "the Materials Project"}], "energy_above_that_mixture_meV_per_atom": 11}, "structure": {"cell": {"a": 7.942, "c": 24.147}, "sites": [["La", "8f", 0, 0, 0.1031], ["La", "16l", 0.1572, 0.6572, 0.1831], ["Co", "4d", 0, 0.5, 0], ["Co", "16k", 0.0641, 0.2094, 0], ["Co", "16l", 0.1122, 0.6122, 0.4143], ["Co", "16l", 0.1792, 0.6792, 0.0546], ["Sn", "4a", 0, 0, 0.25]], "relaxed_in": "r²SCAN", "before_relaxation": {"source": "a calculated one from the Materials Project", "space_group": "I4/mcm", "cell": {"a": 8.058, "c": 23.028}, "sites": [["La", "8f", 0, 0, 0.1004], ["La", "16l", 0.162, 0.662, 0.1808], ["Co", "4d", 0, 0.5, 0], ["Co", "16k", 0.0647, 0.2143, 0], ["Co", "16l", 0.1133, 0.6133, 0.4116], ["Co", "16l", 0.1765, 0.6765, 0.056], ["Sn", "4a", 0, 0, 0.25]]}}, "notes_on_the_results": {"notes": ["The relaxed crystal is itself among the listed phases, one from the Materials Project, and the Materials Project or the COD lists a sample in its space group."]}, "run_times": {"relaxation_and_ground_state": ["The learned potential PET-OMat, first guess at the structure, which DFT may not use (40 atoms): 9 s on 4 vCPUs (Intel Xeon).", "r²SCAN single point (40 atoms, 16 k-points, spin-polarised): 52 s on 4 vCPUs (AMD EPYC).", "r²SCAN single point, 30 runs: from 16 s (40 atoms, 75 k-points, light settings) to 4.2 min (80 atoms, 64 k-points, spin-polarised) on 16 vCPUs, summing to 38 min.", "r²SCAN relaxation, 3 runs (spin-polarised): from 1.9 min (40 atoms, 75 k-points, 8 steps) to 4.7 min (80 atoms, 32 k-points, 9 steps) on 16 vCPUs, summing to 9.1 min.", "r²SCAN single point, with its SCF unconverged, 2 runs (40 atoms, 75 k-points, spin-polarised, light settings): 8.4 to 10 min each on 16 vCPUs (AMD EPYC).", "r²SCAN single point, 2 runs (40 atoms, 75 k-points, spin-polarised, light settings): 15 to 17 min each on 32 vCPUs (Intel Xeon).", "r²SCAN single point with band energies (40 atoms, 128 k-points, bands at 38 k-points, spin-polarised): 2.0 min on 16 vCPUs (AMD EPYC).", "r²SCAN single point with density of states (40 atoms, 32 k-points, 256-point k-mesh for the density of states, spin-polarised): 69 s on 16 vCPUs (AMD EPYC).", "r²SCAN+SOC single point with density of states (40 atoms, 32 k-points, 256-point k-mesh for the density of states): 6.8 min on 16 vCPUs (AMD EPYC).", "Together these used 37 vCPU-hours."]}}